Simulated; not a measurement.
{"formula": "MoCr2Ge", "space_group": "P4_2/mmc", "property": "orbital make-up of the electronic states", "method": {"name": "r²SCAN, with Löwdin's projections of the states", "program": "our DFT code", "known_error": "In our tests on 61 crystals, our DFT code and VASP agreed within 0.05 eV on a centre and 1 point on a share nine times in ten, but another choice of orbitals often changes a share by 10 to 60% of itself, and typically moves a centre by 0.1 eV, or by 0.3 for an early metal's d and 0.7 for a metal's p."}, "notes": ["Our DFT code projects the states on free atoms' orbitals, made orthogonal by Löwdin's method, and our own script averages over energy, so counts and shares are approximate.", "A shell's centre is the mean energy of the middle 80% of its filled states, over all its element's atoms, and its marks are the means around their 10% and 90% points. Its count includes its share of the bonds, so a formally empty shell has one too.", "Energies are from the Fermi level, and states are counted down to −17 eV. A shell may have gaps between its marks, so its centre is a mean and needn't be a level. Weight in a distant band can pull a mark far out, and the centre too.", "Densities of states are of both spins, and are converged to about 5%, except beside narrow peaks and in dips. Those at the Fermi level are averaged over about 0.1 eV, so beside a steep edge they take in its tail.", "The rest of the states lies in shells that aren't named, such as most elements' outer s, or in no orbital, as between the atoms. Most metals' empty p shells aren't projected on, so their neighbours' counts and shares take in part of that weight.", "The remaining notes are on the crystal's structure and ground state.", "r²SCAN puts the magnetic metals Cr, Fe and Co too low in energy beside many of their compounds, so one that has been made can seem unstable, most of all where that element is among its competing phases.", "r²SCAN can give a metal moments that are too large, or that the real one lacks, and can choose the wrong order."], "caution": "The crystal's structure or ground state is in some doubt; see the notes after the results.", "values": {"filled_shells": {"Mo 4d": {"electrons_per_atom": 5.4, "centre_eV": -2.88, "lower_mark_eV": -5.6, "upper_mark_eV": -0.7}, "Cr 3d": {"electrons_per_atom": 5.1, "centre_eV": -2.31, "lower_mark_eV": -4.4, "upper_mark_eV": -0.7}, "Ge 4s": {"electrons_per_atom": 1.3, "centre_eV": -10.13, "lower_mark_eV": -10.9, "upper_mark_eV": -6.6}, "Ge 4p": {"electrons_per_atom": 3.0, "centre_eV": -4.23, "lower_mark_eV": -6.0, "upper_mark_eV": -1.6}}, "states_at_the_fermi_level_per_eV_per_atom": 0.6, "mean_states_per_eV_per_atom_in_ranges_from_the_fermi_level": {"−1.5 to 0 eV": 0.75, "−0.3 to 0 eV": 0.55, "0 to 0.3 eV": 0.58, "0 to 1.5 eV": 0.74}, "shares_at_the_fermi_level_percent": {"Cr 3d": 54, "Mo 4d": 32, "Ge 4p": 6, "Ge 4s": 1, "the rest": 7}, "states_at_the_fermi_level_per_eV_per_atom_of_its_element": {"Mo 4d": 0.76, "Cr 3d": 0.65, "Ge 4s": 0.023, "Ge 4p": 0.15}}, "structure": {"cell": {"a": 4.756, "c": 4.91}, "sites": [["Mo", "2e", 0, 0, 0.25], ["Cr", "4k", 0.2548, 0.5, 0.5], ["Ge", "2c", 0, 0.5, 0]], "relaxed_in": "r²SCAN", "starting_structure": "a calculated one from the Open Quantum Materials Database"}, "ground_state": {"method": "r²SCAN", "program": "our DFT code", "energy_above_hull_meV_per_atom": 76, "magnetic_order": "antiferromagnetic"}, "notes_on_the_results": {"notes": ["Within 1.5 eV of the Fermi level the density of states, per eV and atom and averaged over about 0.1 eV, is highest (1.25) at −0.85 eV. Within 1.5 eV of the Fermi level it is lowest (0.51) at −0.55 eV.", "The remaining notes are on the crystal's structure and ground state.", "In its magnetic order, a distortion strains the crystal by up to 0.2%, which is averaged out in the structure that is given."]}, "run_times": {"this_property": ["Our DFT code, r²SCAN single point with density of states (8 atoms, 448 k-points, 14×14×14 k-mesh for the density of states, spin-polarised): 3.0 min on 16 vCPUs (Intel Xeon)."]}}